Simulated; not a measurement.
{"formula": "Ti3Sn7O20", "space_group": "Cmmm", "property": "point defect", "of": {"defect": "Nb on Ti's site", "site": ["Ti", "4l", 0, 0.5, 0.2995]}, "method": {"name": "r²SCAN supercell at one k-point, searched from several starting structures in PBEsol, relaxed in VASP, given its energies by single points in our DFT code, corrected for its size, and set against HSE06's band edges", "program": "VASP 6.6.1 for the supercells' structures, with our DFT code for their energies, our DFT code for the band edges and the permittivity, and pydefect 0.10.1 for the correction", "known_error": "Twenty donors' levels were 0.15 eV from measured ones on average, but the seven deeper than 0.1 eV were 0.4 off and the worst 1.4; formation energies were 0.5 eV off for Schottky and Frenkel pairs, nearly all in halides, and a like calculation of neutral oxygen vacancies was 0.8 eV off. All those tests but the oxygen vacancies' had VASP's energies for the supercells, and not our DFT code's. The cells weren't relaxed again in our DFT code, which would usually change the energies only slightly. A capture's relaxation and emission peak are more sensitive to that."}, "notes": ["Charges from +1 to −1 were calculated, in a supercell of 120 atoms whose images lie 9.4 Å apart. There, at one mean-value k-point, away from Γ, VASP relaxed eleven defect structures with PBEsol, and then, with r²SCAN, the best at each charge that the defect held. A relaxation stops, often at its first step in the second functional, once it is predicted to gain under 4 meV more in the first or 8 meV in the second, and that gain is counted. One that runs out of steps may have up to 50 meV left. The size correction (after Kumagai and Oba) uses a static permittivity of 20 to 23 by axis. Of two sites it is on the one that is lowest at a charge of +1, by 0.01 eV in PBEsol. Its other charges were started only there, and on another site its levels may differ.", "Only the nearest neighbours are listed, so longer bonds may be left out. In such a compound of Ti, HSE06's gap may be too wide as well as too narrow, and the levels' depths err with it. The edges' error also passes into the formation energies of charged states, and of those with a shallow or localised carrier.", "The remaining notes are on the crystal's structure and ground state.", "The gap in r²SCAN is typically 20 to 30% too narrow, by our tests."], "caution": "Some of these results are doubtful; see the notes after them.", "values": {"host_band_gap_eV": 3.7, "stable_charges": [1, 0], "further_charges_may_be_stable": true, "transition_levels": [{"charges": "+1/0", "above_valence_band_eV": 3.03, "below_conduction_band_eV": 0.68, "kind": "electron localised at the defect"}], "formation_energy_with_fermi_level_at_valence_band_top_eV": {"+1": -2.73, "0": 0.3}, "formation_energy_with_fermi_level_in_mid_gap_eV": -0.88, "growth_for_these_energies": {"favours_the_defect": "most", "chemical_potentials_from_elements_at_0_K_eV": {"Nb": -3.23, "Ti": -4.37}, "in_equilibrium_with": ["the phases into which the crystal would decompose, in its place", "solid SnO₂ from the Materials Project", "solid TiO₂ from the Materials Project", "solid SnNb₂O₆ from the Materials Project"]}, "unpaired_electrons": {"+1": 0, "0": 1}, "capture_of_a_carrier": {"charge_before": 0, "captures": "hole", "zero_phonon_line_eV": 3.03, "relaxation_energy_eV": 0.72, "mean_phonon_energy_meV": 83, "huang_rhys_factor": 8.7, "classical_barrier_to_nonradiative_capture_eV": 1.86, "emission_peak_if_radiative_eV": 2.31, "emission_width_at_300_K_eV": 0.6}}, "structure": {"cell": {"a": 6.657, "b": 6.662, "c": 15.678}, "sites": [["Ti", "2a", 0, 0, 0], ["Ti", "4l", 0, 0.5, 0.2995], ["Sn", "2c", 0.5, 0, 0.5], ["Sn", "4k", 0, 0, 0.1993], ["Sn", "4k", 0, 0, 0.3975], ["Sn", "4l", 0, 0.5, 0.0995], ["O", "4h", 0.1942, 0, 0.5], ["O", "4i", 0, 0.2972, 0], ["O", "8n", 0, 0.3088, 0.2032], ["O", "8n", 0, 0.3092, 0.3955], ["O", "8o", 0.1912, 0, 0.0959], ["O", "8o", 0.2029, 0, 0.2987]], "relaxed_in": "r²SCAN", "starting_structure": "a calculated one from the Materials Project"}, "ground_state": {"method": "r²SCAN", "program": "our DFT code", "energy_above_hull_meV_per_atom": 30, "magnetic_order": "none"}, "notes_on_the_results": {"notes": ["Aligned by the mean electrostatic potential, HSE06's valence-band top lies 0.82 eV below r²SCAN's, and its conduction-band bottom 0.52 eV above r²SCAN's, whose gap is 2.37 eV with the supercell's settings. These values leave out spin–orbit coupling, which hardly changes the ground state's gap. Unless it is said below, a deep level stays put while those edges move, so its depth changes by that edge's shift.", "The formation energies and levels are from single points in our DFT code with r²SCAN, at the same k-point, on the structures that VASP relaxed: the perfect cell's and the defect's at charges of +1 and 0, and also as the trapped electron distorts it. The elements' energies are our DFT code's too, as the chemical potentials are. The structures, the spins, the orbitals that decide which states count and the relaxation that follows a capture are VASP's. So are r²SCAN's own gap and band edges above, and the energy by which the perfect crystal traps a carrier, which therefore compares only roughly with the energies here. Any other structure's energy is VASP's, plus the two codes' difference at the nearest of those charges.", "At the level (+1/0) the electron is localised on a single Nb (one with 6 O neighbours). Its energy is taken from the orbital that it fills, in the distorted cell with that orbital empty, since r²SCAN would spread it out, and moves with the conduction-band bottom from r²SCAN to HSE06. It isn't known whether the defect can turn negative, since no starting structure put a second electron into the first one's distortion.", "At a charge of +1, it has 6 O at 2.00 Å, where Ti had 6 O at 1.97 Å. At a charge of 0 the defect has the localised electron. 80% of its orbital is on one Nb. The Nb's 6 bonds to O, of 2.00 Å, lengthen by between 0.02 and 0.07 Å.", "These energies put the crystal 30 meV per atom above its competing phases of other formulas, which is within the functional's error, so it is taken as level with them, which narrows the chemical potentials' range or fixes them.", "At a charge of 0 the defect can capture a hole from the valence-band top, which frees 3.03 eV. The atoms then move, by 1.0 amu^½ Å in mass-weighted distance, and give 0.72 eV to phonons, so the emission peaks at 2.31 eV. Of that relaxation, 0.27 eV is the correction for the cell's size, mostly for the ions' polarisation beyond it. The motion and its forces are only those within the cell. By the forces that set off that motion, the phonons' mean energy is 83 meV, and so the Huang–Rhys factor is 8.7. That makes the band 0.57 eV wide at half its height in the cold, and 0.60 eV at 300 K. The two states' parabolas cross 1.9 eV up, which is the classical barrier to capture without light. Any error in HSE06's gap passes into these energies. Stiff modes rule the phonons' mean energy, so the Huang–Rhys factor is a lower bound. This isn't the light of a transition within Nb's own d or f shells, which wasn't calculated. The hole is taken from its band's edge, though by this method it first traps itself in this crystal, by 0.29 eV, which would lower the zero-phonon line by as much. In our tests in GaN, this method's emission peaks were 0.15 to 0.9 eV too low.", "Where Nb has a partly filled d or f shell, its levels are less sure, since r²SCAN misplaces such a shell. At a charge of −1 the extra electrons spread widely from each of the search's usual starting structures that settled in PBEsol, whose conduction band lies too low. So four distorted starting structures were relaxed again at a k-point where that band lies 0.21 eV higher. None gave a settled structure with those electrons localised in the gap. A DX centre isn't ruled out.", "By this method an electron also traps itself in the perfect crystal, by 0.29 eV, so no more than the rest of its depth binds it to the defect.", "O₂ is taken as no richer than at 1000 K and 1 bar, and all else is at 0 K. With the Fermi level less than 2.73 eV above the valence-band top its energy is below zero, so it would form until it had pushed the Fermi level back."]}, "run_times": {"this_property": ["Our DFT code, r²SCAN single point, 5 runs: from 15 s (30 atoms, 32 k-points) to 2.3 min (120 atoms, 1 k-point, charged cell) on 4 vCPUs (Intel Xeon), summing to 7.9 min.", "Our DFT code, HSE06 single point with band energies (30 atoms, 36 k-points, bands at 2 k-points): 78 s on 16 vCPUs (AMD EPYC 9R45).", "Our DFT code, r²SCAN single point with band energies, 2 runs (30 atoms, 50 k-points): 11 s (bands at 4 k-points) and 1.9 min (bands at 14 k-points) on 4 vCPUs.", "Our DFT code, r²SCAN DFPT Γ-point phonons, permittivity and Born charges with their ground state (30 atoms, 50 k-points, further k-points of its own for the field's response): 5.3 min on 4 vCPUs (AMD EPYC 9R45).", "pydefect, finite-size charge corrections, 17 runs: 2 to 7 s each on 4 vCPUs (AMD EPYC), summing to 54 s.", "Its runs, timed or not, include those on the perfect crystal, and any on an element, but not those behind its hull of competing phases."]}}